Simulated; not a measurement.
{"material": "amorphous SiO₂/largely crystalline HfO₂ with an oxide layer of 75% B and 25% Hg", "family": "dipole layers between amorphous silica and largely crystalline hafnia", "design": {"dopant": "Hg", "codopant": "B", "share": 75}, "added_cations_1e14_per_cm2": {"B": 5.44, "Hg": 1.81}, "method": "Learned potentials made this structure. NEP89 quenched the two films, and PET-MAD relaxed them, and then, with every mass set to 25 u, melted the middle of the stack at 5000 K, held it at 3200 K for 4.5 ps, cooled it to 1400 K in 9 ps and then to 100 K, and relaxed it. r²SCAN at 500 eV (PAW, Γ point, dipole correction) then relaxed it for up to 12 steps, towards 0.12 eV/Å. Atoms tagged 0 stayed where the potentials put them, and those tagged 2 moved as one body. The undoped stacks' and crystalline oxides' values were calculated beforehand in the DFT code, with the same PAW files. A threshold shift is the vacuum step of a blank, which is the same stack with a layer of HfO₂, less this stack's.", "check_against_measurements": "This method missed its check: for six elements, differences between mean shifts were 0.32 V off, where 0.25 was allowed and predicting no change gives 0.44. That supports a large change's direction, and not its size. The other quantities are unchecked. No measured shift was compared for B. No measured shift was compared for Hg.", "limits": "There is no silicon channel, gate metal or fixed charge, and the layer was put at the interface by hand. The potentials have no explicit long-range electrostatics. PET-MAD's energies favour large dipoles more than r²SCAN's do, so it probably exaggerates differences between layers. The slab's free faces can set its gap. The melt's height is fixed by an assumed volume for each oxide, which the added thickness mostly repeats.", "note": "This is one small glass. Its step scatters from glass to glass by 0.6 to 1.2 V, depending on the layer, so only the mean of many is a prediction. A state's shares are as the DFT code divides it among the atoms, and another division would give other shares.", "zero_of_the_shifts": "The blank only adds HfO₂ to HfO₂, which should shift nothing, yet its vacuum step lies 0.26 ± 0.05 V from that of the stack with no layer, for an unknown cause. So the zero of these shifts is unsure by about that much, and those from the blank were mostly more negative than the measured ones.", "threshold_shift_of_all_cells_V": {"mean": -0.563, "standard_error": 0.1, "cells": 96, "mean_from_the_stack_with_no_layer": -0.303}, "r2SCAN": {"vacuum_step_hafnia_less_silica_eV": -1.334, "slab_gap_eV": 2.965, "highest_filled_state_shares": {"O": 0.95, "Si": 0.0, "Hf": 0.05, "B": 0.0, "Hg": 0.0}, "lowest_empty_state_shares": {"O": 0.45, "Si": 0.0, "Hf": 0.04, "B": 0.05, "Hg": 0.46}, "threshold_shift_V": 0.336, "largest_force_left_eV_per_angstrom": 0.881, "dopants": {"B": {"effective_coordination_number": 2.92, "oxygen_bond_angstrom": 1.371, "share_of_its_oxygens_on_Si": 0.06, "share_of_its_oxygens_on_Hf": 0.81}, "Hg": {"effective_coordination_number": 2.08, "oxygen_bond_angstrom": 2.035, "share_of_its_oxygens_on_Si": 0.0, "share_of_its_oxygens_on_Hf": 0.75}}, "Si_O_Si_bridges": 46, "oxygens_on_one_Si": 4, "O_O_bonds": 0}, "structure_from_the_learned_potentials": {"cell_angstrom": [10.5, 10.5, 29.0], "elements": "O O Si Si Si Si O Si O O O Si O O O O O O O O Si Si Si Si O O O O O O O Si O O O O O O Si O Si O O O Si Si Si Si O O Si Si Si O O O Si O O O O O O Si Si Si O O O O O O Hf O O O Hf O Hf O O Hf Hf O Hf O O O O Hf O Hf Hf O O O O O O O O O O O O O O O O Hf O O Hf Hf O Hf O O O O Hf Hf Hf O Hf Hf Hf Hf O O O O O O Hf O O O O Hf Hf O O Hf B O O B Hg O O B B O O B O O O O Hg B O", "tags": "0100001111100111010100100100001000100110110110111110111110110001001100001121112222212221222111221122212121111112122221121212122112112221121121211111111111111111111", "positions_angstrom": [[1.488, 1.186, 7.072], [3.66, 1.444, 10.069], [5.208, 3.607, 6.416], [2.001, 6.512, 8.637], [0.108, 1.765, 7.767], [2.524, 10.424, 6.846], [0.52, 5.255, 11.244], [7.995, 1.158, 12.021], [3.6, 1.23, 12.674], [1.487, 0.279, 11.196], [6.972, 2.396, 12.248], [10.142, 4.735, 8.067], [2.964, 9.984, 8.365], [9.302, 9.123, 10.84], [4.556, 9.537, 10.382], [7.917, 0.252, 13.347], [0.076, 7.246, 5.273], [8.392, 8.212, 13.208], [6.92, 10.474, 6.285], [5.91, 9.225, 12.725], [5.449, 0.636, 6.619], [6.545, 5.991, 6.558], [4.162, 5.714, 11.501], [3.738, 6.014, 6.281], [5.057, 3.62, 8.033], [6.617, 4.225, 10.353], [7.717, 6.801, 5.802], [5.443, 2.107, 5.94], [2.614, 6.814, 5.449], [1.752, 9.341, 5.915], [2.006, 7.173, 10.097], [5.653, 4.68, 9.096], [9.348, 0.839, 7.258], [1.266, 7.563, 7.641], [6.841, 8.356, 10.444], [9.539, 5.99, 7.246], [3.376, 6.123, 7.866], [4.93, 7.124, 11.633], [9.475, 5.141, 10.853], [9.103, 8.836, 6.388], [5.498, 8.579, 11.303], [0.076, 1.671, 9.366], [10.342, 3.314, 7.286], [9.568, 1.519, 11.808], [7.164, 3.966, 11.887], [9.23, 7.217, 6.202], [2.698, 1.412, 11.379], [7.23, 9.314, 13.688], [4.352, 5.241, 9.955], [9.208, 4.558, 9.365], [0.412, 1.514, 10.94], [4.172, 0.146, 9.244], [1.406, 6.574, 11.507], [8.78, 4.102, 11.84], [8.821, 6.598, 11.114], [0.436, 7.635, 12.281], [9.356, 7.905, 11.926], [7.96, 9.428, 8.482], [1.577, 2.628, 11.365], [7.48, 0.436, 10.65], [6.523, 4.466, 5.99], [3.907, 4.44, 5.853], [3.986, 0.092, 6.099], [7.915, 9.486, 10.069], [1.427, 7.761, 6.024], [8.323, 10.082, 7.056], [9.166, 2.644, 19.765], [2.733, 6.046, 12.225], [5.176, 6.732, 6.091], [1.083, 5.178, 8.677], [6.45, 5.825, 8.209], [5.37, 0.556, 8.238], [7.759, 0.978, 19.511], [4.67, 4.468, 12.371], [7.652, 4.056, 21.905], [3.839, 8.893, 15.872], [6.384, 2.709, 17.13], [9.456, 5.249, 20.062], [7.653, 7.837, 23.284], [0.657, 6.591, 21.702], [4.152, 4.062, 21.914], [5.903, 5.173, 22.188], [4.151, 7.84, 23.29], [6.525, 3.128, 15.233], [5.903, 10.429, 22.196], [0.653, 4.061, 21.914], [9.402, 1.292, 23.677], [2.019, 10.287, 15.058], [2.402, 1.296, 23.684], [4.152, 2.592, 23.308], [5.903, 1.294, 23.674], [0.648, 6.309, 19.547], [7.751, 4.27, 19.498], [3.886, 2.703, 14.517], [2.403, 8.989, 23.721], [2.402, 3.741, 23.727], [0.763, 2.456, 16.082], [0.673, 4.796, 15.878], [9.399, 3.737, 23.726], [0.655, 9.315, 21.904], [4.145, 1.343, 21.721], [6.549, 2.626, 19.283], [2.401, 6.546, 23.668], [6.872, 4.882, 13.254], [7.651, 1.339, 21.719], [4.711, 5.59, 15.664], [0.617, 1.0, 18.386], [5.885, 5.02, 20.05], [8.185, 1.684, 17.362], [5.125, 4.214, 14.288], [7.64, 4.41, 17.557], [4.14, 6.591, 21.704], [5.666, 9.417, 16.91], [0.654, 7.839, 23.289], [5.905, 8.984, 23.716], [2.403, 10.434, 22.202], [7.653, 9.311, 21.898], [2.264, 5.059, 20.085], [4.281, 0.373, 14.739], [4.151, 9.316, 21.904], [2.675, 7.894, 17.43], [0.652, 2.592, 23.309], [4.166, 0.649, 19.335], [9.404, 6.542, 23.656], [0.69, 9.535, 19.398], [9.402, 5.172, 22.188], [2.402, 5.179, 22.193], [4.037, 4.394, 19.42], [1.948, 7.887, 19.445], [5.906, 3.738, 23.727], [5.976, 0.091, 20.078], [9.855, 7.906, 19.435], [5.901, 6.544, 23.655], [0.654, 1.344, 21.721], [7.652, 2.59, 23.305], [3.257, 2.548, 19.317], [9.419, 10.445, 20.103], [9.401, 8.982, 23.714], [2.337, 0.05, 20.12], [0.653, 2.492, 19.612], [9.404, 10.428, 22.197], [4.774, 4.031, 17.475], [7.651, 6.585, 21.7], [0.694, 0.489, 16.341], [0.721, 3.651, 16.696], [5.315, 0.989, 17.512], [3.966, 9.427, 18.272], [1.197, 6.02, 16.312], [8.336, 4.804, 15.128], [1.155, 9.277, 17.429], [0.879, 6.43, 17.591], [3.34, 9.972, 15.173], [4.435, 5.293, 16.941], [7.659, 10.046, 17.814], [3.757, 6.021, 17.898], [3.894, 1.47, 13.984], [2.07, 6.825, 15.717], [6.767, 9.212, 15.217], [0.74, 3.761, 18.08], [6.181, 7.771, 17.817], [7.948, 7.71, 18.743], [8.394, 0.372, 16.976], [9.316, 0.0, 16.075]]}, "structure_after_r2SCAN": {"cell_angstrom": [10.5, 10.5, 29.0], "elements": "O O Si Si Si Si O Si O O O Si O O O O O O O O Si Si Si Si O O O O O O O Si O O O O O O Si O Si O O O Si Si Si Si O O Si Si Si O O O Si O O O O O O Si Si Si O O O O O O Hf O O O Hf O Hf O O Hf Hf O Hf O O O O Hf O Hf Hf O O O O O O O O O O O O O O O O Hf O O Hf Hf O Hf O O O O Hf Hf Hf O Hf Hf Hf Hf O O O O O O Hf O O O O Hf Hf O O Hf B O O B Hg O O B B O O B O O O O Hg B O", "tags": "0100001111100111010100100100001000100110110110111110111110110001001100001121112222212221222111221122212121111112122221121212122112112221121121211111111111111111111", "positions_angstrom": [[1.488, 1.186, 7.072], [3.681, 1.388, 10.16], [5.208, 3.607, 6.416], [2.001, 6.512, 8.637], [0.108, 1.765, 7.767], [2.524, 10.424, 6.846], [0.589, 5.191, 11.227], [7.992, 1.004, 12.028], [3.519, 0.974, 12.763], [1.485, 0.146, 11.116], [6.999, 2.278, 12.164], [10.142, 4.735, 8.067], [2.964, 9.984, 8.365], [9.315, 8.935, 10.766], [4.586, 9.465, 10.324], [7.853, 0.172, 13.405], [0.076, 7.246, 5.273], [8.418, 8.146, 13.172], [6.92, 10.474, 6.285], [5.947, 9.145, 12.631], [5.449, 0.636, 6.619], [6.545, 5.991, 6.558], [4.156, 5.628, 11.56], [3.738, 6.014, 6.281], [5.057, 3.62, 8.033], [6.653, 4.156, 10.31], [7.717, 6.801, 5.802], [5.443, 2.107, 5.94], [2.614, 6.814, 5.449], [1.752, 9.341, 5.915], [2.003, 7.166, 10.099], [5.653, 4.68, 9.096], [9.348, 0.839, 7.258], [1.266, 7.563, 7.641], [6.839, 8.188, 10.373], [9.539, 5.99, 7.246], [3.376, 6.123, 7.866], [4.953, 7.03, 11.654], [9.55, 5.033, 10.85], [9.103, 8.836, 6.388], [5.501, 8.469, 11.232], [0.088, 1.684, 9.379], [10.342, 3.314, 7.286], [9.58, 1.297, 11.824], [7.295, 3.834, 11.774], [9.23, 7.217, 6.202], [2.684, 1.256, 11.444], [7.223, 9.178, 13.634], [4.366, 5.185, 10.0], [9.21, 4.555, 9.349], [0.414, 1.395, 10.936], [4.172, 0.146, 9.244], [1.432, 6.54, 11.501], [8.922, 3.864, 11.736], [8.824, 6.425, 11.217], [0.443, 7.562, 12.295], [9.37, 7.782, 11.916], [7.96, 9.428, 8.482], [1.559, 2.467, 11.493], [7.463, 0.243, 10.702], [6.523, 4.466, 5.99], [3.907, 4.44, 5.853], [3.986, 0.092, 6.099], [7.914, 9.334, 10.05], [1.427, 7.761, 6.024], [8.323, 10.082, 7.056], [9.143, 1.869, 19.618], [2.741, 6.061, 12.252], [5.176, 6.732, 6.091], [1.083, 5.178, 8.677], [6.45, 5.825, 8.209], [5.37, 0.556, 8.238], [7.732, 0.216, 19.371], [4.509, 4.332, 12.448], [7.648, 3.256, 21.759], [3.783, 8.227, 15.693], [6.395, 2.067, 16.967], [9.51, 4.407, 19.927], [7.649, 7.037, 23.138], [0.654, 5.79, 21.556], [4.149, 3.262, 21.768], [5.899, 4.372, 22.042], [4.147, 7.04, 23.143], [7.039, 2.897, 15.126], [5.899, 9.628, 22.05], [0.649, 3.261, 21.768], [9.398, 0.491, 23.53], [2.008, 9.724, 14.992], [2.398, 0.496, 23.538], [4.148, 1.792, 23.162], [5.899, 0.493, 23.528], [0.617, 5.562, 19.391], [7.724, 3.52, 19.422], [4.619, 2.117, 14.584], [2.399, 8.188, 23.574], [2.399, 2.94, 23.581], [0.553, 1.794, 15.915], [0.327, 4.13, 15.725], [9.395, 2.936, 23.58], [0.652, 8.515, 21.758], [4.141, 0.543, 21.575], [6.544, 1.87, 19.082], [2.397, 5.746, 23.521], [6.998, 4.693, 13.107], [7.647, 0.538, 21.573], [4.784, 5.066, 15.598], [0.652, 0.345, 18.293], [5.855, 4.251, 19.92], [8.142, 0.958, 17.117], [5.447, 3.911, 14.127], [7.63, 3.66, 17.536], [4.137, 5.791, 21.557], [5.619, 8.774, 16.791], [0.651, 7.038, 23.142], [5.901, 8.184, 23.57], [2.399, 9.634, 22.055], [7.649, 8.511, 21.751], [2.195, 4.237, 19.929], [4.272, -0.236, 14.656], [4.147, 8.515, 21.758], [2.633, 7.206, 17.268], [0.648, 1.791, 23.162], [4.155, -0.078, 19.221], [9.4, 5.741, 23.51], [0.676, 8.808, 19.281], [9.399, 4.372, 22.042], [2.398, 4.378, 22.046], [4.017, 3.678, 19.269], [1.93, 7.127, 19.26], [5.902, 2.938, 23.58], [5.96, -0.676, 19.932], [9.83, 7.153, 19.364], [5.897, 5.744, 23.508], [0.65, 0.543, 21.575], [7.649, 1.789, 23.158], [3.324, 1.822, 19.152], [9.406, 9.695, 19.945], [9.397, 8.181, 23.568], [2.351, -0.736, 19.983], [0.594, 1.866, 19.53], [9.4, 9.628, 22.051], [4.792, 3.388, 17.316], [7.647, 5.784, 21.554], [0.646, -0.196, 16.275], [0.561, 2.948, 16.58], [5.318, 0.307, 17.385], [3.925, 8.708, 18.104], [0.976, 5.387, 16.157], [8.88, 3.634, 15.109], [1.117, 8.57, 17.303], [0.644, 5.771, 17.411], [3.317, 9.364, 15.056], [4.435, 4.657, 16.824], [7.656, 9.334, 17.719], [3.659, 5.323, 17.76], [4.122, 0.973, 13.997], [1.916, 6.071, 15.544], [6.735, 8.941, 15.135], [0.718, 3.1, 17.919], [6.221, 7.1, 17.595], [7.96, 6.998, 18.572], [8.357, -0.371, 16.826], [9.321, -0.787, 15.98]]}, "run_times": ["melt and quench of 2 cells with the learned potential PET-MAD, 64 runs (163 atoms): 2,008 to 6,392 s each on 4 vCPUs (AMD EPYC, Intel Xeon).", "r²SCAN relaxation, 120 runs (163 atoms): 135 to 1,587 s each on 16 vCPUs (AMD EPYC, Intel Xeon).", "HSE06 single point, 3 runs (163 atoms): 745 to 1,022 s each on 16 vCPUs (Intel Xeon)."]}